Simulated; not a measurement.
{"formula": "Sr3(PO4)2", "space_group": "R-3m", "property": "relaxed structure and ground state", "method": {"name": "revPBE", "program": "dft", "in_general": "The crystal is relaxed with density functional theory in a plane-wave PAW code, using revPBE, a GGA functional, with spin. DFT starts from a learned potential's guess (PET-MAD or PET-OMat) where that lies near the starting structure, and from the starting structure too where the guess goes far. A few collinear magnetic orders are tried wherever a moment survives, and the relaxation keeps the starting symmetry unless such an order lowers it. All this is at 0 K, for perfectly ordered crystals, without zero-point energy, spin–orbit coupling, a Hubbard U or long-range dispersion forces."}, "values": {"volume_Å3_per_atom": 13.72, "density_g_per_cm3": 4.22, "formation_energy_eV_per_atom": -2.714, "band_gap_eV": 5.33, "least_direct_gap_eV": 5.53, "magnetic_order": "none"}, "structure": {"cell": {"a": 5.52, "c": 20.273}, "sites": [["Sr", "3a", 0, 0, 0], ["Sr", "6c", 0, 0, 0.2091], ["P", "6c", 0, 0, 0.4062], ["O", "6c", 0, 0, 0.3297], ["O", "18h", 0.1548, 0.8452, 0.5678]], "relaxed_in": "revPBE", "starting_structure": "a measured one from the Crystallography Open Database", "before_relaxation": {"space_group": "R-3m", "cell": {"a": 5.388, "c": 19.786}, "sites": [["Sr", "3a", 0, 0, 0], ["Sr", "6c", 0, 0, 0.2067], ["P", "6c", 0, 0, 0.4065], ["O", "6c", 0, 0, 0.3284], ["O", "18h", 0.1562, 0.8438, 0.5669]]}}, "measured": ["Measured at 300 K: a = 5.388 Å and c = 19.786 Å (Ji et al., The Journal of Physical Chemistry C, 2015; COD 1529463). The relaxed volume is 7.5% larger. In the measured cell, the relaxed fractional coordinates put every atom within 0.05 Å of its measured place."], "notes_on_the_results": {"notes": ["Relaxed Sr₃(PO₄)₂: space group R-3m, 13 atoms in the primitive cell, 13.72 Å³ per atom, 4.22 g/cm³", "Neighbours: Sr1 has 12 O (6 at 2.63 and 6 at 3.19 Å). Sr2 has 10 O (1 at 2.45 and 9 at 2.81 Å). P has 4 O (1 at 1.55 and 3 at 1.57 Å). O1 has 1 P at 1.55 Å and 4 Sr (1 at 2.45 and 3 at 3.19 Å). O2 has 1 P at 1.57 Å and 4 Sr (1 at 2.63 and 3 at 2.81 Å). The shortest Sr–P distance is 3.35 Å and Sr–Sr 3.62 Å.", "Formation energy: −2.714 eV per atom, from fcc Sr (space group Fm-3m, ferromagnetic in revPBE, unlike the real metal), black P (space group Cmce; measured enthalpies usually start from red P or else from white P, which lies higher) and O₂ molecules.", "Magnetism: no moments survive from a start with parallel spins.", "Band gap (revPBE): 5.33 eV, indirect, from the zone-boundary point k = (0, 0, 1.5) to Γ. The least direct gap is 5.53 eV, at Γ. Here k is in the reciprocal axes of the conventional cell."]}, "run_times": {"this_calculation": ["revPBE single point, 2 runs (13 atoms): 6 s (108 k-points, spin-polarised) and 6 s (245 k-points) on 4 vCPUs (AMD EPYC).", "revPBE relaxation (13 atoms, 108 k-points, 7 steps): 9 s on 4 vCPUs (AMD EPYC).", "revPBE single point with band energies, 2 runs (13 atoms, 4×4×4 k-mesh): 6 s (bands at 51 k-points) and 6 s (bands at 17 k-points) on 4 vCPUs (AMD EPYC).", "Together these used 2.2 vCPU-minutes."]}}